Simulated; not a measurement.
{"fragment": "CH3N(C)CH2CH(CH2)O", "formula": "C5H8NO", "face": "Ni(111)", "about": "Part of a network of reactions for the thermal atomic layer deposition of Ni on itself. The slab was cut from the crystal at rev-vdW-DF2's lattice (a = 3.497 Å), and is 6.1 Å thick, with its lowest 50% of atoms held. It's a magnet in rev-vdW-DF2, with up to 0.7 μB on an atom, and the learned potentials that proposed its structures take no spin. In rev-vdW-DF2's tests of this slab with Cl, CO and an adatom, a finer k-mesh than the energies' moved an energy of adsorption by up to 0.01 eV (0.8%), a wider cell (where the site was the same) by 0.007 eV (0.4%), and more held layers by 0.01 eV (0.6%), where the percentages are of those energies' mean size. r²SCAN+rVV10 makes the clean slab a stronger magnet than rev-vdW-DF2 does (0.81 μB an atom against 0.65), and can stand apart on it: counted from CH₄ and H₂, it puts a C atom 0.48 eV higher, against at most 0.13 on the pure metals without spin.", "method": "Plane-wave PAW DFT. rev-vdW-DF2 made the structures and vibrations, from starts that learned potentials proposed, and r²SCAN+rVV10, optB88-vdW and RPBE are single points on those structures. optB88-vdW is close kin to rev-vdW-DF2, so their agreement shows little, and RPBE has no dispersion, so it binds large fragments too weakly. A star marks what is adsorbed. Each fragment is alone in its cell on a clean face, where a film that grows is crowded and rough. Energies are electronic, with no zero-point energy unless they say so. The slab is Ni64, with its lowest 32 atoms held, in a cell of 0.85 nm² by 22.5 Å, with a dipole correction. Its k-mesh is 2×2 shifted for structures and 3×3 shifted for energies, which are extrapolated from a Gaussian smearing of 0.2 eV. Each energy had a search for lower electronic states. rev-vdW-DF2's also tested for a magnet, and the other methods have spin only where it found one. Free molecules and solids were relaxed in rev-vdW-DF2 too, in cells and meshes of their own, and each method has one cutoff for them and the slab. Atoms count as bonded within 1.22 times the sum of their covalent radii plus 0.1 Å, and hollows of different stacking aren't told apart. Wavenumbers are with the slab held still, so by the reduced mass the stretch of a bond to one of its atoms is too low, by up to about half where that atom is much the lighter.", "search": "The learned potential PET-MAD relaxed 112 starts, which were made by docking it at random sites. It then tried 96 changes to the lowest. Another learned potential relaxed 144 more starts. DFT relaxed 5 of the proposed structures.", "known_errors": ["Against 9 binding energies of H, O and small molecules on Ru, Rh and Ir, derived from measurements, the mean absolute error was 0.33 eV (29% of the mean size) in rev-vdW-DF2, 0.49 (43%) in r²SCAN+rVV10, 0.33 (29%) in optB88-vdW and 0.29 (25%) in RPBE. In rev-vdW-DF2, all of them were too strong. RPBE's error is mostly that of NH₃ and two alkanes, which it binds too weakly or not at all. In rev-vdW-DF2, 7 differences between them of over 0.2 eV (0.61 on average) were 25% off, and 100% had the right sign. So rev-vdW-DF2 missed our pass mark (0.2 eV and 25%, with differences under 50% off and 85% right in sign). Trends between faces are barely tested. No measured case had a halogen, a precursor or a large ligand, or was on Mo or a compound.", "A random 75 early fragments were searched again, about three times as hard and from another seed. In rev-vdW-DF2 that found a state over 0.1 eV lower (3% of a mean formation energy) in 6 of them, by at most 0.8 eV. The larger ones among them had had about 50 to 65 starts on PET-MAD, where later ones have 112."], "first_starts_that_became_something_else_on_PET-MAD": {"CH3N(C)CH2C(CH2)O* + H*": 23, "CH3N(C)CH2CHO* + CH2*": 4, "cyclo[CH(CH2)CH2N(CH3)CO]*": 3, "cyclo[CCH2CH(O)CH2N(CH3)]*": 1, "others": 5}, "formation_energy_eV": {"reaction": "5 CH4(g) + NH3(g) + H2O(g) → CH3N(C)CH2CH(CH2)O* + 8.5 H2(g)", "rev-vdW-DF2": 5.0, "r²SCAN+rVV10": 5.51, "optB88-vdW": 4.92, "RPBE": 7.71, "range": "2.79 eV, 48% of their mean size (0.59 eV without RPBE)", "signs": "agree"}, "in_rev-vdW-DF2": {"bonded": "C to 3 Ni; C to 1 Ni; O to 2 Ni", "bonds_to_the_slab_Å": {"C1–Ni(s)": [1.84, 1.86, 1.88], "C12–Ni(s)": [1.98], "O15–Ni(s)": [1.92, 1.95]}, "own_bonds_Å": {"C1–N2": 1.34, "N2–C3": 1.46, "N2–C7": 1.47, "C7–C10": 1.52, "C10–C12": 1.53, "C10–O15": 1.45}, "bader_charge_e": -0.88, "bader_charges_e": {"C1": 0.13, "N2": -1.1, "C3": 0.33, "C7": 0.33, "C10": 0.46, "C12": -0.17, "O15": -1.0}, "work_function_eV": {"clean": 5.33, "with_it": 3.81}, "d_band_centre_of_the_bonded_atoms_when_clean_eV": -1.46, "moment_of_the_cell_μB": {"clean": 41.45, "with_it": 39.59}, "largest_move_of_a_slab_atom_Å": 0.16, "wavenumbers_cm-1": "60 90 119 129 164 250 257 286 329 354 426 435 463 512 580 620 712 787 837 915 947 1023 1044 1072 1081 1094 1146 1220 1253 1272 1300 1373 1391 1407 1420 1426 1486 2885 2895 2910 2927 2965 2975 2980 3027", "poses_and_their_eV_above_it_on_the_structures_mesh": [["C to 3 Ni; C to 1 Ni; O to 2 Ni", 0.0], ["C to 3 Ni; C to 2 Ni; H to 1 Ni; O to 2 Ni", 0.02], ["C to 3 Ni; C to 1 Ni; O to 3 Ni", 0.14]], "structure_Å": "C1 0.00 0.00 1.24; N2 -0.07 0.05 2.58; C3 1.14 0.23 3.38; H4 1.92 0.66 2.75; H5 1.49 -0.75 3.77; H6 0.92 0.89 4.23; C7 -1.26 -0.43 3.30; H8 -1.15 -1.51 3.50; H9 -1.30 0.09 4.26; C10 -2.57 -0.19 2.55; H11 -3.38 -0.50 3.24; C12 -2.79 1.25 2.10; H13 -3.78 1.61 2.40; H14 -2.03 1.93 2.53; O15 -2.64 -1.14 1.45; Ni(s) 1.20 -0.72 0.05; Ni(s) -0.06 1.46 0.05; Ni(s) -1.29 -0.72 0.11; Ni(s) -2.60 1.48 0.15; Ni(s) -3.85 -0.71 0.02"}, "run_times": ["a search for a fragment's poses with the learned potential PET-MAD (79 atoms): 723 s on 16 vCPUs (AMD EPYC).", "relaxations with a learned potential, and not DFT (79 atoms): 27 s on one shared H100.", "rev-vdW-DF2 relaxation of a slab, 6 runs (64 to 79 atoms): 78 to 575 s each on 16 vCPUs (AMD EPYC, Intel Xeon).", "rev-vdW-DF2 single point on a slab, with a search for lower electronic states, 3 runs (64 to 79 atoms): 145 to 169 s each on 16 vCPUs (AMD EPYC, Intel Xeon).", "r²SCAN+rVV10 single point on a slab, with a search for lower electronic states, 2 runs (64 to 79 atoms): 550 to 1,092 s each on 16 vCPUs (Intel Xeon).", "optB88-vdW single point on a slab, with a search for lower electronic states, 2 runs (64 to 79 atoms): 158 to 420 s each on 16 vCPUs (AMD EPYC, Intel Xeon).", "RPBE single point on a slab, with a search for lower electronic states, 2 runs (64 to 79 atoms): 316 to 414 s each on 16 vCPUs (AMD EPYC, Intel Xeon).", "rev-vdW-DF2 force constants of an adsorbate by finite differences in the DFT code, 3 runs (79 atoms): 630 to 731 s each on 16 vCPUs (AMD EPYC, Intel Xeon)."]}